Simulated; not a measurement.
{"film": "amorphous Ga–Zn oxide (Ga:Zn = 2:1)", "defect": "an oxygen vacancy", "method": "Plane-wave PAW DFT in VASP 6.6.1, with the potentials In_d, Ga_d_GW, Zn, O and H, at 450 eV, in a periodic amorphous cell of about 72 metal atoms, made self-consistent at the one k-point (¼, ¼, ¼). Each run begins with a rough one in PBEsol, which in a charged cell gives a BRMIX warning, as it starts from neutral atoms. Every run is a single point at a structure that r²SCAN relaxed in our DFT code, in a cell that a learned potential had quenched. A defect's structure is a minimum from a search about one site. It needn't be the lowest there, nor its charge the stable one. The cell has one defect for about 100 O, and a uniform background cancels any charge. Its O are matched to the perfect film's by the least movement, which also names any vacant site, and a distance from the defect is from the nearest of that site and its H. r²SCAN and LAK are meta-GGAs, and HSE06 is a screened hybrid. A quadrupole coupling, as NMR sees it, is C_Q = eQV_zz/h, where V_zz is the largest principal value in size of the electric field gradient at the nucleus, with the atoms at rest and no spin. η is that tensor's asymmetry, from 0 to 1, and near 1 the sign of C_Q means little. Q is 2.85783 for ²H, −25.58 for ¹⁷O, 772 for ¹¹⁵In, 107 for ⁷¹Ga and 122 for ⁶⁷Zn, in mb (Pyykkö, Mol. Phys. 116, 1328, 2018), the last good to 8%. The cores are frozen, so their polarisation is left out. The atoms described are any H, any hydroxyl's O, the nearest metal to any H on metal and, where electrons are trapped, the nearby metal or pair of metals whose spheres gain most s electrons in r²SCAN. Beside an H, those must also match the metals that hold the electrons in our DFT code. If that leaves no O or no metal, the most changed one is added, which is that within 4 Å whose 1s level the defect moves most, up or down. In, Ga and Zn count as bonded to O within 2.65, 2.35 and 2.5 Å, and to H within 2.45, 2.2 and 2.25, and H to O within 1.3.", "film's_making": "The film is modelled by 8 cubic, periodic and stoichiometric cells of 168 atoms, with no surface and no hydrogen of their own. A learned potential cooled each from a melt, at 10 K/ps from 1,900 to 700 K, at no pressure. r²SCAN relaxed the cells to zero pressure, though a cube keeps a shear stress of about 1 GPa, and aged them: it put a vacancy (neutral, and +2) or a proton at each O, or a hydride beside each metal atom, relaxed, undid that and relaxed again, and kept any form that was over 0.04 eV lower with no O–O or metal–metal bond. A wider search can still find lower ones. A sputtered or ALD film isn't made so, and its structure may differ.", "known_errors": "Against PySCF's r²SCAN with all electrons in 11 small molecules, the gradients at In, Ga and Zn were on average 10 to 12% too small with the usual potentials, and 2 to 4% with semicore ones, which free the next s and p shells. With either they were about 4% too small at O, and 3% too large at H. In four cells of amorphous InGaZnO₄, semicore potentials raised In's by 10%, Ga's by 9% and Zn's by 4%. No value here is corrected for that. In five defects' cells with the usual potentials, a cutoff of 600 eV or four k-points moved an element's in r²SCAN by under 1% on average. No larger cell was tried, and no second code has repeated a film.", "lab_check": "Against seven measured couplings of Zn, Ga and O in crystalline oxides and hydroxides, r²SCAN's median miss was 20%, which misses our bar of 15%, LAK's 20% and HSE06's 18%. r²SCAN's were 20 to 26% too small at three Ga, 43% at the one Zn, and up to 17% too large at three O. With semicore potentials, which we tried afterwards, its median miss was 18%. We found none at In or H, or in a film.", "series": "Quadrupole couplings: oxygen vacancies in amorphous Ga–Zn oxide (Ga:Zn = 2:1)", "cell": {"name": "cell 7, site 136", "atoms_with_no_defect": "Ga48 Zn24 O96", "side_Å": 12.9, "film's_density_g/cm³": 5.08}, "charge": "+2", "metals_about_the_vacant_site_in_the_perfect_film": "Ga2Zn", "atoms_within_4_Å_of_the_defect_or_described_below,_by_their_numbers_in_this_cell,_xyz_in_Å": "the vacant site: 0.00 0.00 0.00; O 160: 1.50 0.64 -0.54; Ga 24: 1.47 -0.81 0.72; O 109: -2.02 0.35 0.09; Zn 66: -1.13 1.55 1.30; Ga 33: 0.80 0.46 -2.21; O 142: 1.02 -2.24 -0.38; O 73: 0.75 -1.32 2.35; O 124: -0.11 2.81 0.15; O 153: -0.97 0.91 -2.65; O 131: 0.51 1.76 2.46; Ga 47: -2.39 1.22 -1.49; Ga 20: -2.73 -1.30 0.53; O 76: 3.14 -0.03 1.20; Ga 32: 3.05 1.53 0.14; O 165: 1.35 -1.06 -2.97; O 129: -1.79 -2.52 1.54; Ga 0: -0.97 -1.42 3.06; O 80: -2.75 -1.97 -1.19; O 146: -2.38 -0.27 2.83; Ga 12: 1.02 3.27 1.49; Ga 15: 1.16 -2.75 -2.27", "nuclei": [{"nucleus": "¹⁷O of atom 160", "is": "the most changed O within 4 Å", "neighbours_(and_how_many_O_each_metal_has)": "Ga at 1.82 Å (4 O), Ga at 1.91 Å (4 O), Ga at 1.92 Å (4 O)", "from_the_defect_Å": 1.72, "in_the_perfect_film": "Ga at 1.81 Å (4 O), Ga at 1.85 Å (4 O), Zn at 2.00 Å (4 O)", "moved_from_there_Å": 1.49, "in_the_perfect_film_in_r²SCAN": {"C_Q_MHz": 5.69, "η": 0.58}, "C_Q_MHz": {"r²SCAN": 6.61, "LAK": 6.28, "HSE06": 6.78}, "η": {"r²SCAN": 0.08, "LAK": 0.04, "HSE06": 0.09}}, {"nucleus": "⁷¹Ga of atom 24", "is": "the most changed metal within 4 Å", "neighbours": "O at 1.85, 1.86, 1.90 and 1.92 Å; nearest metal Ga at 2.87 Å", "from_the_defect_Å": 1.82, "in_the_perfect_film": "O at 1.80, 1.84, 1.89 and 1.90 Å; nearest metal Ga at 2.97 Å", "moved_from_there_Å": 0.25, "in_the_perfect_film_in_r²SCAN": {"C_Q_MHz": -13.1, "η": 0.74}, "C_Q_MHz": {"r²SCAN": 33.6, "LAK": 33.6, "HSE06": 34.6}, "η": {"r²SCAN": 0.13, "LAK": 0.13, "HSE06": 0.14}}], "other_atoms_within_4_Å": {"columns": "the atom (and its neighbours), its distance from the defect in Å, C_Q in MHz in the perfect film in r²SCAN, the same here in r²SCAN, LAK and HSE06, and η here in r²SCAN", "rows": ["O 109 (Ga2Zn) 2.05 5.08 5.48 5.01 5.71 0.42", "Zn 66 (4 O, was 5 O) 2.32 17.0 18.9 19.2 19.1 0.81", "Ga 33 (4 O) 2.40 11.1 23.9 23.8 24.5 0.12", "O 142 (Ga3) 2.49 5.50 4.72 4.28 4.98 0.60", "O 73 (Ga2Zn) 2.80 5.29 6.22 5.94 6.36 0.52", "O 124 (GaZn2) 2.82 4.25 4.37 4.11 4.53 0.64", "O 153 (Ga3) 2.97 5.92 5.63 5.29 5.81 0.08", "O 131 (Ga2Zn) 3.07 5.05 4.81 4.53 4.95 0.34", "Ga 47 (4 O) 3.07 13.5 8.3 8.3 -8.7 0.99", "Ga 20 (4 O) 3.07 18.8 -11.7 -11.7 -12.0 0.51", "O 76 (Ga3) 3.36 6.31 4.85 4.51 5.04 0.21", "Ga 32 (4 O) 3.41 15.2 -21.0 -20.9 -22.0 0.89", "O 165 (Ga2Zn) 3.43 5.39 5.05 4.58 5.26 0.48", "O 129 (Ga3) 3.45 5.70 5.54 5.14 5.75 0.45", "Ga 0 (4 O) 3.51 25.5 26.8 27.4 27.9 0.66", "O 80 (Ga2Zn) 3.58 5.39 5.66 5.21 5.87 0.11", "O 146 (Ga2) 3.70 -5.81 -5.49 -5.24 -5.70 0.50", "Ga 12 (4 O) 3.73 -17.4 -16.2 -16.2 -16.9 0.29", "Ga 15 (5 O, was 4 O) 3.75 -10.4 9.8 9.9 10.3 0.85"]}, "run_times": ["r²SCAN ground state, with core levels and field gradients, in VASP, 2 runs (167 to 168 atoms): 568 to 992 s each on 16 vCPUs (AMD EPYC).", "LAK ground state, with core levels and field gradients, in VASP (167 atoms): 867 s on 16 vCPUs (Intel Xeon).", "HSE06 ground state, with core levels and field gradients, in VASP (167 atoms): 4,121 s on 16 vCPUs (AMD EPYC)."]}